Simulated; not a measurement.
{"formula": "Au3Ga2Te4", "space_group": "C2/c", "property": "electric field gradients and quadrupole couplings", "method": {"name": "r²SCAN+rVV10", "program": "dft", "known_error": "These runs use's own PAW data, which differ from the ground state's."}, "notes": ["The gradients are for atoms at rest. Vzz is the tensor's principal value of largest size. A coupling is the size of eQVzz/h, for the isotope's tabulated quadrupole moment Q (Stone, IAEA, INDC(NDS)-0833, 2021). A site's number counts its element's sites in the structure's order.", "Spin–orbit coupling is left out, which can move the gradients at and beside Au and Te. In our tests it moved some heavy elements' by next to nothing, and Bi's in Bi₂Se₃ by over half."], "caution": "Some of these results are doubtful; see the notes after them.", "values": {"sites": {"Au1": {"Vzz_1e21_V_per_m2": 19.2, "asymmetry": 0.43, "Vzz_axis": "at 74° to its shortest bond (to Ga)", "isotope": "197Au", "quadrupole_coupling_size_MHz": 255, "highest_NQR_line_MHz": 131}, "Au2": {"Vzz_1e21_V_per_m2": 27.4, "asymmetry": 0.87, "Vzz_axis": "at 79° to its shortest bond (to Te)", "isotope": "197Au", "quadrupole_coupling_size_MHz": 363, "highest_NQR_line_MHz": 203}, "Ga": {"Vzz_1e21_V_per_m2": 4.24, "asymmetry": 0.99, "isotope": "69Ga", "quadrupole_coupling_size_MHz": 17.5, "highest_NQR_line_MHz": 10.1}, "Te1": {"Vzz_1e21_V_per_m2": -11.7, "asymmetry": 0.78}, "Te2": {"Vzz_1e21_V_per_m2": 15.8, "asymmetry": 0.39}}}, "structure": {"cell": {"a": 10.911, "b": 13.386, "c": 7.186, "beta": 95.99}, "sites": [["Au", "4e", 0, 0.0716, 0.25], ["Au", "8f", 0.2152, 0.1815, 0.2638], ["Ga", "8f", 0.1607, 0.0519, 0.7052], ["Te", "8f", 0.084, 0.2232, 0.5448], ["Te", "8f", 0.1883, 0.435, 0.981]], "relaxed_in": "r²SCAN+rVV10", "starting_structure": "a calculated one from the Alexandria database"}, "ground_state": {"method": "r²SCAN+rVV10", "program": "dft", "energy_above_hull_meV_per_atom": 106, "magnetic_order": "none"}, "notes_on_the_results": {"notes": ["By Löwdin's projections in the DFT code, Au1's d orbitals hold 9.64 electrons, and dxy + dx²−y² − (dxz + dyz)/2 − dz² is −0.12, with z along the axis of Vzz; Au2's d orbitals hold 9.68 electrons, and dxy + dx²−y² − (dxz + dyz)/2 − dz² is −0.18, with z along the axis of Vzz. These counts move charge from anions to cations, so they compare only between sites with like neighbours, and to about 0.03 electron. A positive imbalance makes Vzz more positive, but uneven p orbitals, which aren't counted, often outweigh it.", "The gradient at Au1 and Au2 is less sure than the known error says. Those of linear gold(I) were 11 to 38% too small, and those of square-planar gold(III) up to 1.9 mm/s off, most of all where the measured one is near zero.", "At Ga, Te1 and Te2, a coarser mesh of k-points may change the gradient by up to a quarter, or by 0.04 × 10²¹ V/m² where it is small.", "Where the asymmetry is near 1, Vzz's sign and axis say little."]}, "run_times": {"this_property": ["r²SCAN+rVV10 single point with electric field gradients (18 atoms, 384 k-points): 55 s on 16 vCPUs (Intel Xeon).", "r²SCAN+rVV10 single point with electric field gradients on a coarser k-mesh as a check (18 atoms, 192 k-points): 34 s on 16 vCPUs (Intel Xeon).", "r²SCAN+rVV10 single point (18 atoms, 192 k-points): 57 s on 16 vCPUs (AMD EPYC).", "Together these used 39 vCPU-minutes."]}}